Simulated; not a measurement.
{"formula": "La5MgZn4", "space_group": "P4/mmm", "property": "plasma frequency and Fermi velocity", "method": {"name": "r²SCAN", "program": "The DFT code and BoltzTraP2 26.3.1", "known_error": "In our tests on 28 metals, its plasma frequencies missed the measured ones by 13% in the median and were mostly too high, most of all in the magnets Fe and FeSn, at 1.7 and 2.6 times the measured."}, "notes": ["BoltzTraP2 interpolated the bands from 1296 irreducible k-points. The sums over the Fermi surface are at 300 K, without spin–orbit coupling. The plasma frequency is Drude's, unscreened. All electrons are taken to have one mean free path λ, which isn't calculated. Correlations that make electrons heavier are left out."], "structure": {"cell": {"a": 3.779, "c": 19.188}, "sites": [["La", "1a", 0, 0, 0], ["La", "2g", 0, 0, 0.1944], ["La", "2g", 0, 0, 0.3837], ["Mg", "1d", 0.5, 0.5, 0.5], ["Zn", "2h", 0.5, 0.5, 0.0972], ["Zn", "2h", 0.5, 0.5, 0.2925]], "relaxed_in": "r²SCAN", "starting_structure": "a calculated one from the Alexandria database"}, "values": {"plasma_frequency_eV": 3.5, "rms_fermi_velocity_1e5_m_per_s": 3.75, "resistivity_times_mean_free_path_1e-16_ohm_m2": 17.7, "lowest_plasma_frequency_eV": 2.88, "highest_plasma_frequency_eV": 3.78, "resistivity_times_mean_free_path_along_best_axis_1e-16_ohm_m2": 15.8, "resistivity_times_mean_free_path_along_worst_axis_1e-16_ohm_m2": 23.4}, "ground_state": {"method": "r²SCAN", "program": "dft", "energy_above_hull_meV_per_atom": 0, "magnetic_order": "none"}, "notes_on_the_results": {"notes": ["The plasma frequency is 3.78 eV in the ab plane and 2.88 along c, with a root mean square of 3.50. On their own k-mesh, these sums have 0.91 states per eV and atom at the Fermi level.", "The resistivity times λ is 15.8 × 10⁻¹⁶ Ω m² in the ab plane and 23.4 along c, with a harmonic mean of 17.7."]}, "run_times": {"this_property": ["r²SCAN single point with band energies (10 atoms, 162 k-points, bands at 44 k-points): 18 s on 4 vCPUs (AMD EPYC).", "r²SCAN single point with band energies, 8 runs (10 atoms, 162 k-points): from 15 s (bands at 98 k-points) to 53 s (bands at 1,296 k-points) on 16 vCPUs (AMD EPYC), summing to 4.0 min.", "BoltzTraP2, band interpolation and Boltzmann transport, 5 runs (10 atoms): from 6 s (10 bands, 44 irreducible k-points) to 15 s (11 bands, 1,296 irreducible k-points) on 4 vCPUs (AMD EPYC), summing to 39 s.", "Together these used 68 vCPU-minutes."]}}